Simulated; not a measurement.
{"reaction": "RuCp(allyl)(CO) → Ru(allyl)(CO) + Cp", "what": "Loss of Cp from (allyl)(carbonyl)(cyclopentadienyl)ruthenium as a radical, in the gas", "ligands": {"Cp": "cyclopentadienyl", "allyl": "allyl", "CO": "carbonyl"}, "about": "Each species is calculated as one uncharged molecule in vacuum, in its lowest form found, whatever its form in a real solid, liquid or vapour. Molecules are chosen to fill series, and some have never been made.", "method": {"program": "The DFT code, in Gaussian basis sets, with all electrons and scalar relativity (X2C).", "structures": "Shapes, conformers and spins were searched with the learned potential OrbMol-v2. The lowest few of each spin were then relaxed in PBE0-D3(BJ), which also gave the harmonic vibrations. That used x2c-TZVPPall on C and H, and the energies' basis on other atoms.", "energies": "Single points on those structures, each with a search for lower electronic states, in x2c-TZVPPall (quadruple zeta from K on) with added diffuse functions, and with no counterpoise correction. Open shells are unrestricted, and so is a singlet where that lowers it. Each species has the spin that is lowest in ωB97M-V, which is the main method. ωB97M(2) is a double hybrid. Its second-order term can fail badly for a partly filled d shell, above all in the first row.", "CCSD(T)": "On restricted Hartree–Fock orbitals, in x2c-TZVPPall, plus MP2's change on going to x2c-QZVPPall with added diffuse functions. Hf to Hg instead have cc-pwCVTZ-PP and cc-pwCVQZ-PP, with core potentials. The valence is correlated, with any shells just under it, and the rest is frozen. It isn't extrapolated to a complete basis.", "thermal_terms": "An ideal gas at 1 bar, of rigid rotors with PBE0-D3(BJ)'s unscaled harmonic vibrations. The entropy of modes under about 100 cm⁻¹ is damped by Grimme's formula. Only one conformer counts, so entropies and free energies of floppy molecules are rough. All the methods share these terms, and the spin–orbit shift.", "charges_and_bond_orders": "Intrinsic charges and spin populations come from the DFT code's own form of intrinsic atomic orbitals, and bond orders are Wiberg–Mayer indices in similar orbitals.", "spin_orbit_coupling": "Its shift is that of self-consistent two-component PBE0, in a triple-zeta basis with spin–orbit core potentials on heavy atoms. A light degenerate radical has its first-order lowering instead, and a free F, Cl or Br atom has its hydride's shift plus that lowering (an atom's from the DFT code's built-in PBE atom)."}, "check_against_measurements": "This reaction counts as unchecked, as the check had too few cases like it. On 30 measured transition metals' bond enthalpies (nearly all to F, Cl or methyl, and none of them to Zr or Hf), ωB97M-V is off by a mean of 18 kJ/mol (4.8%), and passes the marks that were set beforehand.", "check_of_the_search": "Of 139 random reactions that were searched again, with 2.5 times the effort and other random starts, 0 of 263 species and 2 of 32 saddles came out over 4 kJ/mol lower. The largest fall in a barrier was 41 kJ/mol (13%). The reaction enthalpies moved by a mean of 0.1 kJ/mol (0.04%). That leaves out 1 whose repeat hadn't ended.", "doubts": ["Some of these results are doubtful; see the notes after them."], "products_less_reactants": {"enthalpy_at_298_K_kJ_per_mol": {"ωB97M-V": 425.7, "PBE0-D3(BJ)": 415.6, "r²SCAN-D4": 410.5, "ωB97M(2)": 480.4, "CCSD(T)": 456.8}, "agreement": "The 5 values agree on its sign. They span 70 kJ/mol, or 16% of ωB97M-V's.", "its_parts_kJ_per_mol": {"ωB97M-V electronic energy": 444.2, "spin–orbit shift": -0.9, "PBE0-D3(BJ) zero-point energy": -23.0, "heating to 298 K": 5.5}, "PBE0-D3(BJ)_entropy_at_298_K_J_per_mol_K": 227, "ωB97M-V_Gibbs_energy_at_1_bar_kJ_per_mol": {"298 K": 358, "500 K": 312, "700 K": 267}, "D3(BJ)_dispersion's_part_of_PBE0's_value_kJ_per_mol": 19.1}, "the_broken_bond_in_PBE0-D3(BJ)": {"ligand": "Cp", "binds": "by 5 of its 5 possible donor atoms", "distances_Å": {"Ru–C": [2.209, 2.21, 2.235, 2.236, 2.246]}, "sum_of_those_bonds'_orders": 1.33, "ligand's_intrinsic_charge_e": -0.29, "ligand's_Bader_charge_e": -0.24, "electronic_energy_to_part_the_unrelaxed_fragments_kJ_per_mol": 520, "their_relaxation_afterwards_kJ_per_mol": {"the rest": -70, "the ligand": -15}}, "ceilings_on_the_rate": {"method": "A rough ceiling, as no path was searched: the equilibrium constant, times the rate at which the two products would rejoin if every collision of hard spheres 5 Å across did so, and at most kT/h. A barrier to rejoining, a change of spin or the need to line up makes the real rate lower, perhaps by powers of ten. It's the forward rate alone, in the high-pressure limit, so a small molecule at a reactor's pressure can be far slower, and a surface far faster. The rates aren't checked against measurements, and an error of 10 kJ/mol changes one 8-fold at 300 °C. The methods share their entropies, whose error can be tenfold too, and isn't in the spread.", "200 °C": {"log10_of_the_rate_per_s": {"PBE0-D3(BJ)": -24.3, "r²SCAN-D4": -23.7, "ωB97M(2)": -31.4, "CCSD(T)": -28.8}, "spread_across_methods_in_powers_of_ten": 7.7, "in_ωB97M-V": {"set_by": "the products' parting", "ΔH_kJ_per_mol": 426, "log10_of_the_prefactor_of_exp(−ΔH/RT)_per_s": 21.6}}, "300 °C": {"log10_of_the_rate_per_s": {"PBE0-D3(BJ)": -16.3, "r²SCAN-D4": -15.9, "ωB97M(2)": -22.2, "CCSD(T)": -20.1}, "spread_across_methods_in_powers_of_ten": 6.4, "in_ωB97M-V": {"set_by": "the products' parting", "ΔH_kJ_per_mol": 425, "log10_of_the_prefactor_of_exp(−ΔH/RT)_per_s": 21.5}}, "400 °C": {"log10_of_the_rate_per_s": {"PBE0-D3(BJ)": -10.8, "r²SCAN-D4": -10.4, "ωB97M(2)": -15.8, "CCSD(T)": -14.0}, "spread_across_methods_in_powers_of_ten": 5.4, "in_ωB97M-V": {"set_by": "the products' parting", "ΔH_kJ_per_mol": 425, "log10_of_the_prefactor_of_exp(−ΔH/RT)_per_s": 21.4}}}, "species": [{"species": "RuCp(allyl)(CO)", "name": "(allyl)(carbonyl)(cyclopentadienyl)ruthenium", "formula": "C9H10ORu", "spin": "singlet", "spins_tried": ["singlet", "triplet", "quintet"], "starts_relaxed": {"by the learned potential": 62, "by DFT, until clearly higher": 8}, "in_PBE0-D3(BJ)": {"bonds_to_the_centre": [{"ligand": "Cp", "count": 1, "binds": "by 5 of its 5 possible donor atoms", "distances_Å": {"Ru–C": [2.209, 2.21, 2.235, 2.236, 2.246]}, "sum_of_those_bonds'_orders": 1.33, "ligand's_intrinsic_charge_e": -0.29}, {"ligand": "allyl", "count": 1, "binds": "by 3 of its 3 possible donor atoms", "distances_Å": {"Ru–C": [2.112, 2.191, 2.192]}, "sum_of_those_bonds'_orders": 1.42, "ligand's_intrinsic_charge_e": -0.25}, {"ligand": "CO", "count": 1, "distances_Å": {"Ru–C": 1.845}, "bond_order": 1.12, "relaxed_force_constant_N_per_m": 350, "ligand's_intrinsic_charge_e": -0.11}], "angles_degrees": {"C–Ru–Cp": [128], "C–Ru–allyl": [92], "Cp–Ru–allyl": [141]}, "centre's_charge_e": {"intrinsic": 0.64, "Bader": 0.7}, "dipole_moment_D": 2.67, "highest_filled_level_eV": -6.33, "orbital_gap_eV": 5.99, "zero_point_energy_kJ_per_mol": 434.1, "entropy_at_298_K_J_per_mol_K": 415, "strongest_harmonic_infrared_bands_[cm⁻¹,km/mol]": [[552, 40], [640, 26], [825, 51], [2061, 918], [3148, 23]], "atoms_Å": "Ru 0.000 0.000 0.000; C -0.238 1.186 -1.881; C 0.376 1.987 -0.890; C -0.548 2.131 0.196; C -1.723 1.416 -0.136; C -1.534 0.827 -1.417; H 0.202 0.897 -2.822; H 1.357 2.430 -0.952; H -0.385 2.699 1.097; H -2.605 1.331 0.479; H -2.256 0.231 -1.952; C -0.826 -1.677 1.143; C -0.571 -2.023 -0.205; C 0.744 -1.933 -0.718; H -0.138 -1.984 1.920; H -1.858 -1.603 1.464; H -1.404 -2.124 -0.894; H 1.583 -2.264 -0.118; H 0.884 -2.050 -1.786; C 1.399 -0.056 1.201; O 2.270 -0.061 1.950"}}, {"species": "Ru(allyl)(CO)", "name": "(allyl)(carbonyl)ruthenium", "formula": "C4H5ORu", "spin": "doublet", "⟨S²⟩_in_ωB97M-V": 0.756, "spins_tried": ["doublet", "quartet"], "starts_relaxed": {"by the learned potential": 46, "by DFT, until clearly higher": 3}, "in_PBE0-D3(BJ)": {"bonds_to_the_centre": [{"ligand": "allyl", "count": 1, "binds": "by 3 of its 3 possible donor atoms", "distances_Å": {"Ru–C": [2.08, 2.12, 2.242]}, "sum_of_those_bonds'_orders": 1.51, "ligand's_intrinsic_charge_e": -0.27}, {"ligand": "CO", "count": 1, "distances_Å": {"Ru–C": 1.868}, "bond_order": 1.17, "relaxed_force_constant_N_per_m": 306, "ligand's_intrinsic_charge_e": -0.16}], "angles_degrees": {"C–Ru–allyl": [130]}, "centre's_charge_e": {"intrinsic": 0.44, "Bader": 0.55}, "centre's_intrinsic_spin_population": 1.1, "dipole_moment_D": 2.32, "highest_filled_level_eV": -6.04, "orbital_gap_eV": 3.86, "zero_point_energy_kJ_per_mol": 205.7, "entropy_at_298_K_J_per_mol_K": 356, "strongest_harmonic_infrared_bands_[cm⁻¹,km/mol]": [[440, 16], [504, 36], [870, 20], [1540, 30], [2057, 1144]], "atoms_Å": "Ru 0.000 0.000 0.000; C 0.466 2.162 -0.366; C 1.596 1.393 -0.083; C 1.869 0.241 -0.880; H 0.172 2.954 0.312; H 0.127 2.272 -1.394; H 2.128 1.532 0.855; H 2.690 -0.407 -0.597; H 1.697 0.297 -1.955; C 0.122 -1.860 0.119; O 0.333 -2.989 0.171"}}, {"species": "Cp", "name": "cyclopentadienyl radical", "formula": "C5H5", "smiles": "[CH]1C=CC=C1", "spin": "doublet", "⟨S²⟩_in_ωB97M-V": 0.767}], "notes_on_the_results": {"doubts": ["ωB97M-V's reaction energy is 31 kJ/mol below CCSD(T)'s 475 (both electronic), so the main value is unsure.", "The reaction energy by ωB97M(2) lies 55 kJ/mol outside the range of ωB97M-V, PBE0-D3(BJ) and r²SCAN-D4. Either side may be wrong, as where one determinant describes a species badly."]}, "run_times": ["search over shapes, conformers and spins, with the learned potential OrbMol-v2, 3 runs (10 to 21 atoms): 20 to 235 s each on 4 vCPUs (AMD EPYC).", "PBE0-D3(BJ) relaxations and vibrations, in the DFT code (21 atoms): 911 s on 8 vCPUs (AMD EPYC).", "single points in four functionals, with PBE0's charges and bond orders, in the DFT code (21 atoms): 222 s on 8 vCPUs (AMD EPYC).", "PBE0-D3(BJ) relaxations and vibrations, in the DFT code, 2 runs (10 to 11 atoms): 28 to 471 s each on 4 vCPUs (AMD EPYC).", "single points in four functionals, with PBE0's charges and bond orders, in the DFT code, 2 runs (10 to 11 atoms): 54 to 249 s each on 4 vCPUs (AMD EPYC).", "PBE0 single points without and with spin–orbit coupling, in the DFT code (21 atoms): 21 s on 8 vCPUs (AMD EPYC).", "CCSD(T) in a triple-zeta basis, and MP2 in a quadruple-zeta one, in the DFT code (21 atoms): 28 s on one H200.", "PBE0 single points without and with spin–orbit coupling, in the DFT code, 2 runs (10 to 11 atoms): 14 to 51 s each on 4 vCPUs (AMD EPYC).", "CCSD(T) in a triple-zeta basis, and MP2 in a quadruple-zeta one, in the DFT code (11 atoms): 566 s on 16 vCPUs (AMD EPYC).", "CCSD(T) in a triple-zeta basis, and MP2 in a quadruple-zeta one, in the DFT code (10 atoms): 66 s on 8 vCPUs (AMD EPYC).", "PBE0-D3(BJ) single points of the two unrelaxed fragments, in the DFT code (11 atoms): 14 s on 8 vCPUs (AMD EPYC)."]}